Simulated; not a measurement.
{"formula": "BaY2Mg3", "space_group": "P4/mmm", "property": "electric field gradients and quadrupole couplings", "method": {"name": "r²SCAN", "program": "dft", "known_error": "In our tests on 74 crystals, 83 quadrupole couplings of various elements lay typically 10% from the measured ones, and within 25% four times in five, though small ones can be far off."}, "notes": ["The gradients are for atoms at rest. Vzz is the tensor's principal value of largest size. A coupling is the size of eQVzz/h, for the isotope's tabulated quadrupole moment Q (Stone, IAEA, INDC(NDS)-0833, 2021). A site's number counts its element's sites in the structure's order."], "caution": "Some of these results are doubtful; see the notes after them.", "values": {"sites": {"Ba": {"Vzz_1e21_V_per_m2": -12.4, "asymmetry": 0.0, "isotope": "137Ba", "quadrupole_coupling_size_MHz": 70.8, "highest_NQR_line_MHz": 35.4}, "Y": {"Vzz_1e21_V_per_m2": 3.13, "asymmetry": 0.0}, "Mg1": {"Vzz_1e21_V_per_m2": -0.05, "asymmetry": 0.0, "Vzz_axis": "along c (towards a neighbouring Mg)", "isotope": "25Mg", "quadrupole_coupling_size_MHz": 0.241, "highest_NQR_line_MHz": 0.072}, "Mg2": {"Vzz_1e21_V_per_m2": -0.15, "asymmetry": 0.0, "Vzz_axis": "along c (towards a neighbouring Mg)", "isotope": "25Mg", "quadrupole_coupling_size_MHz": 0.727, "highest_NQR_line_MHz": 0.218}}}, "structure": {"cell": {"a": 3.921, "c": 12.354}, "sites": [["Ba", "1a", 0, 0, 0], ["Y", "2g", 0, 0, 0.3522], ["Mg", "1d", 0.5, 0.5, 0.5], ["Mg", "2h", 0.5, 0.5, 0.2068]], "relaxed_in": "r²SCAN", "starting_structure": "a calculated one from the Alexandria database"}, "ground_state": {"method": "r²SCAN", "program": "dft", "energy_above_hull_meV_per_atom": 35, "magnetic_order": "none"}, "notes_on_the_results": {"notes": ["At Ba and Y, a coarser mesh of k-points may change the gradient by up to a quarter, or by 0.04 × 10²¹ V/m² where it is small."]}, "run_times": {"this_property": ["r²SCAN single point with electric field gradients (6 atoms, 2,250 k-points): 10 s on 16 vCPUs (AMD EPYC).", "r²SCAN single point with electric field gradients (6 atoms, 972 k-points): 15 s on 4 vCPUs (AMD EPYC).", "Together these used 3.7 vCPU-minutes."]}}